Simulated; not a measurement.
{"formula": "TiO2", "space_group": "P4_2/mnm", "property": "the band gap in LAK, TASK, mTASK or HLE17, semilocal stand-ins for a hybrid", "method": {"name": "a meta-GGA made for gaps, starting from the crystal as relaxed in r²SCAN", "program": "VASP 6.6.1", "settings": {"functional": "HLE17"}, "run_in": "HLE17", "in_general": "Each meta-GGA is self-consistent on the ground state's structure and magnetic order, without spin–orbit coupling. In our tests against measured gaps, mean errors for s–p semiconductors and wide-gap insulators were: TASK +0.1 and −0.5 eV, mTASK +0.4 and +0.5, LAK −0.2 and −2.4, HLE17 −0.3 and −1.7, and r²SCAN −0.6 and −2.5. All were low for oxides with empty d shells, and TASK averaged −0.7 in oxides and fluorides. VASP gives the levels, and our own scripts find the band edges. Any check in GPAW calls Libxc through a wrapper of our own for LAK and HLE17, and makes some of its PAW files afresh.", "caveats": ["HLE17's authors scaled its exchange and correlation empirically, partly to match semiconductors' measured band gaps, and this crystal may have been among those used."]}, "structure": {"cell": {"a": 4.597, "c": 2.953}, "sites": [["Ti", "2a", 0, 0, 0], ["O", "4f", 0.3046, 0.3046, 0]], "relaxed_in": "r²SCAN", "starting_structure": "a measured one from the Crystallography Open Database"}, "values": {"band_gap_in_HLE17_in_eV": 1.93, "excess_of_the_least_direct_gap_over_the_band_gap_in_HLE17_in_eV": 0}, "notes_on_the_results": {"notes": ["Band gap in HLE17, by VASP, on the structure that r²SCAN gave: 1.93 eV, direct, at Γ.", "Band gap in r²SCAN itself, by our DFT code in the ground state: 2.22 eV, direct, at Γ."]}, "run_times": {"this_calculation": ["VASP, HLE17 ground state and band-edge search (6 atoms, 144 k-points): 47 s on 16 vCPUs (Intel Xeon)."]}}